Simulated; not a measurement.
{"film": "amorphous HfSiO₄", "guest": "Zn", "charge": "+2", "method": "Plane-wave PAW DFT in our DFT code, at Γ, in fixed periodic cells with one added atom of the guest. Many starts were proposed by a learned potential, and r²SCAN found every structure here, with a cutoff of 330 eV, coarse grids and a held total spin. Energies are single points at those structures, with a free spin and the program's search for lower electronic states, in r²SCAN, r²SCAN+rVV10 and PBEsol at 570 eV, and in HSE06 and DD-PBE0 at 510 eV. (The cutoffs are smooth, and the program's warnings quote their upper ends, 10% higher.) Another method may prefer another site, spin or path than r²SCAN's. DD-PBE0 is PBE0 with 1/ε∞ of exact exchange, here 0.33. A full shell with a wide gap was tested for a magnetic state only in r²SCAN. There is no spin–orbit coupling, and no thermal or zero-point term. A cell's highest filled and lowest empty Kohn–Sham levels are given where they lie at the guest, shifted for its images, which can put them outside the gap.", "cells": "The film is modelled by 6 periodic cells, with no surface, which were chosen from 8 for a low energy, a wide gap and few dangling bonds. First the learned potential PET-MAD-S 1.6 quenched them from the melt at a median rate of about 70 K/ps, with springs to keep hot anions from pairing. r²SCAN, in an earlier build of our DFT code, then aged each by keeping whichever of over 100 local disturbances lowered it, and r²SCAN+rVV10 relaxed it to zero stress. This record uses 3 of them.", "check_against_measurements": "This film and charge haven't been checked. In the method's main check, which it missed, singly charged ions' barriers in SiO₂ and As₂Se₃ were about a quarter too low. Six looser comparisons were from 56% too low to 31% too high, and four disputed or doubtful measurements were missed by factors of 2 to 9.", "known_errors": "Cells' barriers scatter by a median 21% of their mean. A missed chain leaves a barrier too high, and a missed site too low. Searched twice as hard from another seed, 11 barriers under 2.8 eV moved by a mean of 7% (37% at worst). Higher ones are usually too high: 11 moved by a mean of 12% (39% at worst), mostly downwards. The RPA, at r²SCAN's structures, differed from 113 full shells' barriers by a mean of 4%, and VASP's r²SCAN from 14 barriers by 1%. In cells four times as large, 9 barriers at charge +1 moved by a mean of 1.4%, and 3 other saddles weren't found again. Real films have rarer and deeper traps, and other defects, than a few small cells do.", "film_alone": {"atoms_in_a_cell": {"Hf": 18, "O": 72, "Si": 18}, "density_g_per_cm3": 5.52, "r²SCAN_permittivity_at_Γ_as_a_median_of_three_cells": {"static": 8.7, "optical": 3.03}, "gap_at_Γ_eV": {"r²SCAN": 4.81, "r²SCAN+rVV10": 4.77, "PBEsol": 4.25, "HSE06": 5.96, "DD-PBE0": 7.52}}, "definitions": "A cell's barrier is the highest top on the lowest chain of hops found that takes the guest from its lowest site to a site at least 10 Å away, and counts from the lowest site. The search, in r²SCAN, pulled the guest from the low sites in many directions, ran elastic bands between some of them, converged the saddles that mattered, and relaxed to both sides of each. The other methods were run only at the first site and r²SCAN's one or two highest tops, so they can miss their own highest. It's that atom's own barrier, with no field and no other defect. The charge is the whole cell's, and the barrier has no correction for its images. The film's strain energy is that of its atoms as they stand, with the guest taken away, over the untouched film. Its lasting change compares the last site with the first, each emptied and relaxed. Two of the film's atoms count as bonded up to 0.33 Å over their covalent radii's sum, unless both are Si, Ge, B or P and they share two or more N, O or C neighbours. A bond is listed as broken or made only if their distance also changes by over 0.5 Å, and a metal's contacts with metals, Si or Ge aren't listed.", "this_charge's_mean_energy_over_the_stablest_at_mid-gap_eV": {"r²SCAN": 0.0, "HSE06": 0.0}, "mean_barrier_eV": {"r²SCAN": 1.84, "r²SCAN+rVV10": 1.83, "PBEsol": 1.67, "HSE06": 1.9, "DD-PBE0": 1.91}, "methods_spread_percent_of_r²SCAN's": 13, "methods_agree_on_the_cells'_order": true, "rates": {"about": "log₁₀ of the rate a second of such a move, from each method's mean barrier, with an assumed prefactor of 10¹³ a second, no field, and the film and the charge unchanged. An error of 0.2 eV is 1.5 powers of ten at 400 °C.", "100 °C": {"r²SCAN": -11.9, "r²SCAN+rVV10": -11.7, "PBEsol": -9.6, "HSE06": -12.7, "DD-PBE0": -12.8, "r²SCAN's_slowest_and_fastest_cells": [-16.7, -6.2]}, "400 °C": {"r²SCAN": -0.8, "r²SCAN+rVV10": -0.7, "PBEsol": 0.5, "HSE06": -1.2, "DD-PBE0": -1.3, "r²SCAN's_slowest_and_fastest_cells": [-3.5, 2.4]}}, "by_cell": {"cell 1": {"search": "362 pulls and 16 bands met 123 sites and 40 converged saddles, in 13,335 force calls, of which the last 4,076 gained little or nothing. It had gone on from a lower site that was found after it first ended.", "barrier_eV": {"r²SCAN": 2.2, "r²SCAN+rVV10": 2.22, "PBEsol": 1.98, "HSE06": 2.22, "DD-PBE0": 2.22}, "r²SCAN": {"lowest_site": {"film's_bonds_changed": {"broken": {"Hf–O": 2}, "made": {"Hf–O": 3}}, "neighbours_Å": "O 1.89, O 1.91, O 2.06", "guest's_Bader_charge_e": 1.39, "cell's_moment_μB": 0, "film's_strain_energy_eV": 1.89, "atoms_within_3.6_Å_of_the_guest_xyz": "O 1.13 -1.45 -0.45; O 0.07 1.73 -0.79; O -0.48 0.24 1.99; O -0.89 -0.67 -2.30; Si 2.53 -0.76 -1.21; O 1.94 0.38 -2.24; O 3.10 -0.22 0.29; Si -0.51 3.08 -0.06; Si 0.75 -0.27 3.04; Si -1.57 1.54 2.35; O -0.91 2.72 1.46; O 1.67 -1.47 2.35; O -0.62 -3.01 1.42; Hf 1.30 -3.05 0.92; Hf 0.58 1.81 -2.92; Si -2.22 0.24 -2.71; O -3.22 0.19 -1.46"}, "highest_top": {"distance_from_the_lowest_site_Å": 5.9, "film's_bonds_changed_since_then": {"broken": {"Hf–O": 2, "Si–O": 1}, "made": {"Hf–O": 2}}, "neighbours_Å": "O 1.82, O 1.93, O 1.96", "guest's_Bader_charge_e": 1.29, "cell's_moment_μB": 0, "film's_strain_energy_eV": 2.32, "atoms_within_3.6_Å_of_the_guest_xyz": "O 0.77 -1.62 -0.29; O -0.13 1.81 0.65; O -1.79 0.02 0.80; Si -1.33 1.35 1.70; O 2.03 0.30 1.53; O 2.42 0.52 -1.02; Hf 1.90 2.13 0.30; Si -0.31 -2.91 -0.36; O -1.61 -2.25 -1.11; Hf 2.75 -1.29 0.19; Hf -2.93 -0.72 -0.78; O -0.61 1.13 3.12; O 0.39 1.66 -2.98; O -0.72 -3.19 1.16; O -2.01 -0.26 -2.87"}, "hops": [{"top_eV": 0.95, "neighbours_at_the_top_Å": "O 1.91, O 1.96, O 2.12, O 2.46", "next_site_eV": 0.49, "neighbours_there_Å": "O 2.02, O 2.04, O 2.05, O 2.10", "guest_moves_Å": 4.9, "film's_largest_move_Å": 0.9, "lesser_sites_passed": 3}, {"top_eV": 1.42, "neighbours_at_the_top_Å": "O 1.93, O 1.99, O 1.99, O 2.31", "next_site_eV": 0.9, "neighbours_there_Å": "O 1.92, O 1.95, O 1.99, O 2.00", "guest_moves_Å": 2.8, "film's_largest_move_Å": 1.0, "lesser_sites_passed": 1}, {"top_eV": 2.2, "neighbours_at_the_top_Å": "O 1.82, O 1.93, O 1.96", "next_site_eV": 1.78, "neighbours_there_Å": "O 1.97, O 2.00, O 2.01, O 2.18", "guest_moves_Å": 3.6, "film's_largest_move_Å": 0.8}, {"top_eV": 2.05, "neighbours_at_the_top_Å": "O 1.88, O 1.95, O 2.09", "next_site_eV": 0.13, "neighbours_there_Å": "O 1.89, O 1.91, O 2.05", "guest_moves_Å": 4.7, "film's_largest_move_Å": 0.7, "lesser_sites_passed": 2}], "film's_bonds_changed_at_the_end": {"broken": {"Hf–O": 1}, "made": {"Hf–O": 1}}, "lasting_change_in_the_film_eV": 0.06}}, "cell 2": {"search": "219 pulls and 12 bands met 73 sites and 12 converged saddles, in 6,390 force calls, of which the last 4,021 gained little or nothing.", "barrier_eV": {"r²SCAN": 1.42, "r²SCAN+rVV10": 1.4, "PBEsol": 1.33, "HSE06": 1.49, "DD-PBE0": 1.52}, "r²SCAN": {"lowest_site": {"film's_bonds_changed": {"broken": {"Hf–O": 3}, "made": {"Hf–O": 2}}, "neighbours_Å": "O 1.98, O 2.04, O 2.07, O 2.39", "guest's_Bader_charge_e": 1.4, "cell's_moment_μB": 0, "film's_strain_energy_eV": 2.9, "atoms_within_3.6_Å_of_the_guest_xyz": "O -1.63 -0.70 0.87; O 1.58 0.86 -0.96; O -1.25 1.45 -0.80; O 1.49 -1.28 1.36; O -0.26 0.05 -2.76; Si -1.49 1.11 -2.38; Hf -3.03 0.90 0.11; O -1.37 -2.40 -1.53; Si 2.77 1.65 -0.13; O 3.10 0.77 1.20; Si 0.99 -2.77 1.86; Si 3.07 -0.78 1.58"}, "highest_top": {"distance_from_the_lowest_site_Å": 5.6, "film's_bonds_changed_since_then": {"broken": {"Hf–O": 1}, "made": {"Hf–O": 2}}, "neighbours_Å": "O 1.93, O 2.04, O 2.04", "guest's_Bader_charge_e": 1.35, "cell's_moment_μB": 0, "lowest_empty_level": {"over_the_film's_valence_edge_eV": 2.91, "share_on_the_guest": 0.47}, "film's_strain_energy_eV": 2.5, "atoms_within_3.6_Å_of_the_guest_xyz": "O -1.36 0.83 -1.10; O 0.84 -1.62 -0.91; O 1.22 0.99 -1.30; O 2.11 0.43 1.26; O -2.58 -0.34 0.81; Hf 2.69 -0.38 -0.42; Hf -0.07 2.30 -1.86; Si -2.88 0.59 -0.51; O -1.67 -2.69 0.24; O -0.85 3.04 0.43; O -0.54 1.88 2.68; Hf 0.12 -3.35 0.04; O 0.72 -2.80 1.86; Si -2.71 -1.90 1.20; O 0.29 -0.54 3.51"}, "hops": [{"top_eV": 0.92, "neighbours_at_the_top_Å": "O 1.82, O 1.83", "next_site_eV": 0.07, "neighbours_there_Å": "O 1.90, O 2.04, O 2.06, O 2.10", "guest_moves_Å": 3.4, "film's_largest_move_Å": 0.7, "lesser_sites_passed": 2}, {"top_eV": 0.41, "neighbours_at_the_top_Å": "O 2.01, O 2.04, O 2.13, O 2.23", "next_site_eV": 0.13, "neighbours_there_Å": "O 1.96, O 1.99, O 2.02, O 2.26", "guest_moves_Å": 2.4, "film's_largest_move_Å": 0.4, "lesser_sites_passed": 1}, {"top_eV": 1.07, "neighbours_at_the_top_Å": "O 1.87, O 1.92, O 2.08, O 2.46", "next_site_eV": 0.88, "neighbours_there_Å": "O 1.93, O 1.95, O 2.12, O 2.42", "guest_moves_Å": 2.5, "film's_largest_move_Å": 0.8, "lesser_sites_passed": 1}, {"top_eV": 1.42, "neighbours_at_the_top_Å": "O 1.93, O 2.04, O 2.04", "next_site_eV": 0.37, "neighbours_there_Å": "O 1.85, O 1.87, O 2.00, O 2.41", "guest_moves_Å": 2.5, "film's_largest_move_Å": 0.8}, {"top_eV": 1.34, "top_is": "the highest point of a pull or a band, as no saddle converged", "neighbours_at_the_top_Å": "O 2.05, O 2.06, O 2.18", "next_site_eV": 0.9, "neighbours_there_Å": "O 1.88, O 1.98, O 2.10, O 2.24", "guest_moves_Å": 5.5, "film's_largest_move_Å": 0.6}], "film's_bonds_changed_at_the_end": {"broken": {"Hf–O": 2}, "made": {"Hf–O": 3}}, "lasting_change_in_the_film_eV": 0.0}}, "cell 3": {"search": "223 pulls and 5 bands met 63 sites and 16 converged saddles, in 7,268 force calls, of which the last 4,048 gained little or nothing.", "barrier_eV": {"r²SCAN": 1.91, "r²SCAN+rVV10": 1.87, "PBEsol": 1.71, "HSE06": 1.99, "DD-PBE0": 1.99}, "r²SCAN": {"lowest_site": {"film's_bonds_changed": {"broken": {"Hf–O": 1}}, "neighbours_Å": "O 1.89, O 1.91, O 1.93", "guest's_Bader_charge_e": 1.39, "cell's_moment_μB": 0, "film's_strain_energy_eV": 2.0, "atoms_within_3.6_Å_of_the_guest_xyz": "O 0.28 1.14 1.49; O 0.65 -0.04 -1.80; O -1.19 -1.41 0.58; Si 2.31 -0.27 -1.75; O 2.85 0.68 -0.56; Si -2.50 -1.17 1.56; Si 1.17 0.81 2.85; O 2.63 -1.82 -1.42; O -1.53 3.21 0.32"}, "highest_top": {"distance_from_the_lowest_site_Å": 5.1, "film's_bonds_changed_since_then": {"made": {"Hf–O": 1}}, "neighbours_Å": "O 1.85, O 1.87, O 2.00", "guest's_Bader_charge_e": 1.34, "cell's_moment_μB": 0, "film's_strain_energy_eV": 3.07, "atoms_within_3.6_Å_of_the_guest_xyz": "O 0.91 0.20 1.61; O -1.20 1.04 -0.99; O 0.53 -1.39 -1.33; O 1.27 1.22 -2.09; Hf -0.21 0.10 -2.73; Si 2.35 -0.59 1.35; O 1.99 -2.03 0.74; O 3.08 0.25 0.21; Si 1.64 -2.54 -0.77; O -1.83 -0.09 2.65; Si -2.63 1.78 -0.63; Hf -0.30 1.01 3.07; O -3.47 0.71 0.24"}, "hops": [{"top_eV": 0.28, "top_is": "the highest point of a pull or a band, as no saddle converged", "neighbours_at_the_top_Å": "O 1.87, O 1.88, O 1.97", "next_site_eV": 0.01, "neighbours_there_Å": "O 1.93, O 1.97, O 2.00, O 2.21", "guest_moves_Å": 0.8, "film's_largest_move_Å": 1.1}, {"top_eV": 0.75, "top_is": "the highest point of a pull or a band, as no saddle converged", "neighbours_at_the_top_Å": "O 1.93, O 1.96, O 2.27", "next_site_eV": 0.11, "neighbours_there_Å": "O 2.00, O 2.02, O 2.03, O 2.06", "guest_moves_Å": 3.7, "film's_largest_move_Å": 1.1, "lesser_sites_passed": 3}, {"top_eV": 1.91, "neighbours_at_the_top_Å": "O 1.85, O 1.87, O 2.00", "next_site_eV": 0.92, "neighbours_there_Å": "O 1.86, O 1.91, O 1.94", "guest_moves_Å": 5.2, "film's_largest_move_Å": 0.8, "lesser_sites_passed": 2}, {"top_eV": 1.44, "neighbours_at_the_top_Å": "O 1.83, O 1.93, O 2.10, O 2.26", "next_site_eV": 0.28, "neighbours_there_Å": "O 2.00, O 2.02, O 2.11, O 2.17", "guest_moves_Å": 4.3, "film's_largest_move_Å": 0.4, "lesser_sites_passed": 1}, {"top_eV": 0.55, "neighbours_at_the_top_Å": "O 1.85, O 1.94, O 2.06", "next_site_eV": 0.0, "neighbours_there_Å": "O 1.89, O 1.91, O 1.93", "guest_moves_Å": 2.0, "film's_largest_move_Å": 0.4}], "film's_bonds_changed_at_the_end": "none", "lasting_change_in_the_film_eV": 0.0}}}, "run_times": ["further relaxations at one charge, in r²SCAN at the searches' cutoff, in our DFT code, 3 runs (109 atoms): 76 to 86 s each on one H100.", "a stretch of the search for hops, in r²SCAN at the searches' cutoff, in our DFT code, 4 runs (109 atoms): 683 to 893 s each on one H100.", "bands that could complete a lower chain, in r²SCAN at the searches' cutoff, in our DFT code, 3 runs (109 atoms): 25 to 60 s each on one H100.", "relaxations of the film with the guest taken out, in r²SCAN at the searches' cutoff, in our DFT code, 4 runs (108 atoms): 310 to 557 s each on 4 vCPUs (AMD EPYC 9755).", "single points in r²SCAN, with the search for lower states, in our DFT code, 11 runs (108 to 109 atoms): 77 to 644 s each on 8 vCPUs (AMD EPYC 9755).", "single points in r²SCAN, then r²SCAN+rVV10, then PBEsol, with the search for lower states, in our DFT code, 8 runs (109 atoms): 147 to 246 s each on 8 vCPUs (AMD EPYC 9755).", "single points in HSE06, then DD-PBE0, with the search for lower states, in our DFT code, 8 runs (109 atoms): 17 to 30 s each on one H100."]}